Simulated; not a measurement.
{"formula": "ScWMn", "space_group": "Imma", "property": "Bader charges", "method": {"name": "r²SCAN, with Bader's analysis of the density", "program": "our DFT code", "known_error": "In our tests on over 100 crystals, our DFT code's and VASP's mean charges of an element differed by 0.01 e in the median, and by about 0.3 e at most, in perchlorates, where our DFT code's match a calculation with all the electrons."}, "notes": ["A Bader charge is not an oxidation state: in a salt it's usually smaller, and in an alloy it also counts how the atoms share the space.", "Our own script averages the atoms' charges, and gives any maximum of the density on a bond between two like atoms of a non-metal or metalloid to those atoms.", "Electrons between the atoms, as in an electride, count as an atom's unless the density has a maximum there.", "The values leave out spin–orbit coupling.", "The remaining notes are on the crystal's structure and ground state.", "r²SCAN can give a metal moments that are too large, or that the real one lacks, and can choose the wrong order."], "values": {"mean_charges_e": {"Sc": 1.49, "W": -1.06, "Mn": -0.43}, "mean_basin_volumes_Å3": {"Sc": 11.3, "W": 23.1, "Mn": 16.2}}, "structure": {"cell": {"a": 5.308, "b": 5.143, "c": 7.414}, "sites": [["Sc", "4e", 0, 0.25, 0.6248], ["W", "4a", 0, 0, 0], ["Mn", "4c", 0.25, 0.25, 0.25]], "relaxed_in": "r²SCAN", "starting_structure": "a calculated one from the Alexandria database"}, "ground_state": {"method": "r²SCAN", "program": "our DFT code", "energy_above_hull_meV_per_atom": 115, "magnetic_order": "antiferromagnetic"}, "run_times": {"this_property": ["Our DFT code, r²SCAN single point with Bader charges (12 atoms, 420 k-points, spin-polarised): 31 s on 16 vCPUs (AMD EPYC)."]}}